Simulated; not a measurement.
{"formula": "Na3ScAl2Se6", "space_group": "C2/m", "property": "effective masses", "method": {"name": "r²SCAN without spin–orbit coupling or phonons, as the bare bands' conductivity masses, averaged over each edge's carriers at 300 K", "program": "The DFT code and BoltzTraP2 26.3.1", "known_error": "In our tests against HSE06 with spin–orbit coupling, r²SCAN's mean masses were 8% off for the electrons of 12 semiconductors and 13% off for the holes of nine, which were mostly too light."}, "notes": ["A carrier's mass is the harmonic mean over directions.", "The distance to the next band is the least at one k-point, among the states within 0.1 eV of the edge.", "Coordinates of k are in the reciprocal axes of the conventional cell.", "The remaining notes are on the crystal's structure and ground state.", "The gap in r²SCAN is typically 20 to 30% too narrow, by our tests."], "structure": {"cell": {"a": 6.614, "b": 11.459, "c": 7.222, "beta": 107.82}, "sites": [["Na", "2a", 0, 0, 0], ["Na", "4g", 0, 0.337, 0], ["Sc", "2d", 0, 0.5, 0.5], ["Al", "4h", 0, 0.1673, 0.5], ["Se", "4i", 0.2218, 0, 0.7089], ["Se", "8j", 0.244, 0.3261, 0.7093]], "relaxed_in": "r²SCAN", "starting_structure": "a calculated one from the Alexandria database"}, "values": {"electron_mass_mₑ": 0.86, "electron_masses_by_direction_mₑ": {"along a": 0.56, "along b": 0.61, "normal to the ab plane": 22}, "electron_density_of_states_mass_mₑ": 4.2, "effective_density_of_conduction_states_at_300_K_per_cm3": 2.1e+20, "conduction_bottom_at": "zone-boundary point k = (0.5, 0.5, −0.5)", "distance_to_the_next_conduction_band_eV": 0.19, "hole_mass_mₑ": 1.0, "hole_masses_by_direction_mₑ": {"along b": 0.7, "along a": 0.72, "normal to the ab plane": 8.0}, "hole_density_of_states_mass_mₑ": 2.2, "effective_density_of_valence_states_at_300_K_per_cm3": 8.5e+19, "valence_top_at": "Γ", "distance_to_the_next_valence_band_eV": 0.0}, "ground_state": {"method": "r²SCAN", "program": "dft", "energy_above_hull_meV_per_atom": 56, "magnetic_order": "none"}, "notes_on_the_results": {"notes": ["Two bands meet at the valence top, to within 5 meV."]}, "run_times": {"this_property": ["r²SCAN single point with band energies, 6 runs (12 atoms, 36 k-points): from 8 s (bands at 106 k-points) to 24 s (bands at 285 k-points) on 16 vCPUs (Intel Xeon), summing to 99 s.", "BoltzTraP2, band interpolation and Boltzmann transport (12 atoms, 5 bands, 677 irreducible k-points): 27 s on 4 vCPUs (AMD EPYC).", "Together these used 28 vCPU-minutes."]}}